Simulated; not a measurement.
{"formula": "LaAgOSe", "space_group": "P4/nmm", "property": "orbital make-up of the electronic states", "method": {"name": "r²SCAN, with Löwdin's projections of the states", "program": "our DFT code", "known_error": "In our tests on 61 crystals, our DFT code and VASP agreed within 0.05 eV on a centre and 1 point on a share nine times in ten, but another choice of orbitals often changes a share by 10 to 60% of itself, and typically moves a centre by 0.1 eV, or by 0.3 for an early metal's d and 0.7 for a metal's p."}, "notes": ["Our DFT code projects the states on free atoms' orbitals, made orthogonal by Löwdin's method, and our own script averages over energy, so counts and shares are approximate.", "A shell's centre is the mean energy of the middle 80% of its filled states, over all its element's atoms, and its marks are the means around their 10% and 90% points. Its count includes its share of the bonds, so a formally empty shell has one too.", "What a shell has below the lowest energy that is counted, as in the 2s bands of N, O and F, is left out, so its count can be short.", "Energies are from the valence-band top, and states are counted down to −12 eV. A shell may have gaps between its marks, so its centre is a mean and needn't be a level. Weight in a distant band can pull a mark far out, and the centre too.", "The shares of the highest filled and the lowest empty state are means over any states that are degenerate with them. Those within 0.3 eV can differ, since a flatter band nearby can outweigh that state.", "The d shell of La is wide enough to take in part of the neighbours' states, so its weight in the filled states can be too high.", "The f shell of La is empty in the free atom, so its count is mixed in from other states, and its weight in the filled states depends much on the projection.", "These states are calculated without spin–orbit coupling, which would split Se 4p.", "The remaining notes are on the crystal's structure and ground state.", "r²SCAN puts Cu's and Ag's filled d levels too high, so such a compound's gap is typically 0.6 to 1.1 eV too narrow, and can close."], "caution": "Some of these results are doubtful; see the notes after them.", "values": {"filled_shells": {"Ag 4d": {"electrons_per_atom": 9.8, "centre_eV": -3.75, "lower_mark_eV": -4.8, "upper_mark_eV": -2.0}, "La 5d": {"electrons_per_atom": 1.2, "centre_eV": -3.31, "lower_mark_eV": -4.3, "upper_mark_eV": -1.6}, "La 4f": {"electrons_per_atom": 0.2, "centre_eV": -2.44, "lower_mark_eV": -3.6, "upper_mark_eV": -0.8}, "O 2p": {"electrons_per_atom": 4.7, "centre_eV": -3.02, "lower_mark_eV": -3.8, "upper_mark_eV": -2.0}, "Se 4p": {"electrons_per_atom": 4.8, "centre_eV": -2.36, "lower_mark_eV": -4.7, "upper_mark_eV": -0.6}}, "shares_within_0.3_eV_of_the_valence_band_top_percent": {"Se 4p": 71, "Ag 4d": 18, "O 2p": 5, "La 5d": 3, "La 4f": 2, "the rest": 2}, "shares_within_0.3_eV_of_the_conduction_band_bottom_percent": {"Se 4p": 26, "La 5d": 3, "O 2p": 2, "La 4f": 1, "the rest": 67}, "shares_of_the_highest_filled_state_percent": {"Se 4p": 72, "Ag 4d": 17, "O 2p": 8, "La 5d": 2, "La 4f": 1, "the rest": 2}, "shares_of_the_lowest_empty_state_percent": {"Se 4p": 23, "La 5d": 2, "La 4f": 1, "the rest": 74}}, "structure": {"origin_choice": 2, "cell": {"a": 4.129, "c": 9.42}, "sites": [["Ag", "2a", 0.75, 0.25, 0], ["La", "2c", 0.25, 0.25, 0.3718], ["O", "2b", 0.75, 0.25, 0.5], ["Se", "2c", 0.25, 0.25, 0.8036]], "relaxed_in": "r²SCAN", "starting_structure": "a calculated one from the Open Quantum Materials Database"}, "ground_state": {"method": "r²SCAN", "program": "our DFT code", "energy_above_hull_meV_per_atom": 0, "magnetic_order": "none"}, "notes_on_the_results": {"notes": ["The rest of the states lies in shells that aren't named, such as most elements' outer s, or in no orbital, as between the atoms. At the conduction-band bottom it is so large that the named shells are a poor description. Most metals' empty p shells aren't projected on, so their neighbours' counts and shares take in part of that weight.", "The remaining notes are on the crystal's structure and ground state.", "The crystal's relaxation began in space group Pcca with 16 atoms in the primitive cell, and ended within 0.03 Å of the higher symmetry of space group P4/nmm."]}, "run_times": {"this_property": ["Our DFT code, r²SCAN single point with density of states (8 atoms, 108 k-points, 1,176-point k-mesh for the density of states): 10 s on 16 vCPUs (AMD EPYC)."]}}